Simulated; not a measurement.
{"formula": "Zn2Sn2SbAs3", "space_group": "C2", "property": "spontaneous polarisation and its reversal", "method": {"name": "r²SCAN+rVV10, with a search for a non-polar structure from which the Berry phase could be followed, at 0 K", "program": "The DFT code, with our own scripts for that search", "known_error": "The error of these figures isn't known, since our tests against measurement counted no such run."}, "notes": ["Of six far references that were found, DFT was given only the two that a learned potential, PET-OMat, chose after relaxing each itself. No value here is the potential's.", "The search can miss a real ferroelectric, as in our tests it did NaNO₂, which reverses by turning its groups.", "The values leave out spin–orbit coupling.", "The remaining notes are on the crystal's structure and ground state.", "The ground state's two gaps alone don't show whether spin–orbit coupling has inverted the bands.", "With spin–orbit coupling a gap in r²SCAN+rVV10 is usually too narrow, unless the bands are inverted, so it needn't be nearer the real one than the gap without."], "caution": "Some of these results are doubtful; see the notes after them.", "values": {"spontaneous_polarisation_μC_per_cm2": null, "switching_barrier_upper_bound_meV_per_atom": null, "polar_well_depth_upper_bound_meV_per_atom": null, "ideal_switching_field_upper_bound_MV_per_cm": null}, "structure": {"cell": {"a": 13.328, "b": 5.943, "c": 5.956, "beta": 116.46}, "sites": [["Zn", "4c", 0.1314, 0, 0.8672], ["Sn", "4c", 0.1276, 0.4761, 0.3874], ["Sb", "2a", 0, 0.7682, 0], ["As", "2b", 0, 0.2106, 0.5], ["As", "4c", 0.2498, 0.7372, 0.7707]], "relaxed_in": "r²SCAN+rVV10", "starting_structure": "a calculated one from the Open Quantum Materials Database"}, "ground_state": {"method": "r²SCAN+rVV10", "program": "dft", "energy_above_hull_meV_per_atom": 14, "magnetic_order": "none"}, "notes_on_the_results": {"notes": ["This run failed a check, so its figures are only in these notes, as calculated, and aren't given as values. The non-polar structure that was found is so distant that, without a firm path to it, it says little of the polar well.", "No polarisation or barrier is given. The reference is a non-polar structure halfway to the reversed crystal, but it has no gap, or one under 0.15 eV, in r²SCAN+rVV10 (whose gaps are usually too narrow). Each atom is taken straight to a nearby place of its kind in the reversed copy, so routes on which a group turns far, and most on which layers slide, aren't tried.", "Relaxed with its symmetry held, the reference has space group C2/m, and came out 272 meV per atom above the crystal.", "With its own axes and origin, it has a = 9.608 Å, b = 7.609 Å, c = 6.004 Å and beta = 127.17°, with Zn at 4e (0.25, 0.25, 0), Sn at 4f (0.25, 0.25, 0.5), Sb at 2c (0, 0, 0.5), As at 2a (0, 0, 0) and As at 4i (0.4697, 0, 0.171).", "Another reference, in space group Immm, lies 354 meV per atom above the crystal. It gives no polarisation, since it has no gap, or one under 0.15 eV, in r²SCAN+rVV10 (whose gaps are usually too narrow).", "The search found only far references, which take a large shear, or a shift of over 1.2 Å for some atom or 0.56 Å as a root mean square. A real crystal may well not switch by so long a route.", "The remaining notes are on the crystal's structure and ground state.", "In r²SCAN+rVV10, a gap as narrow as this crystal's is often half the real one, or less."]}, "run_times": {"this_property": ["The learned potential PET-OMat, screening of polarisation-switching paths (8 atoms, 6 paths): 26 s on 4 vCPUs (AMD EPYC).", "r²SCAN+rVV10 relaxation, 6 runs (8 atoms): from 13 s (240 k-points, 6 steps) to 39 s (576 k-points, 6 steps) on 16 vCPUs (AMD EPYC), summing to 2.2 min.", "Together these used 37 vCPU-minutes."]}}